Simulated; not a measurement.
{"formula": "SnNb(PO4)2", "space_group": "C2/m", "property": "orbital make-up of the electronic states", "method": {"name": "r²SCAN, with Löwdin's projections of the states", "program": "our DFT code", "known_error": "In our tests on 61 crystals, our DFT code and VASP agreed within 0.05 eV on a centre and 1 point on a share nine times in ten, but another choice of orbitals often changes a share by 10 to 60% of itself, and typically moves a centre by 0.1 eV, or by 0.3 for an early metal's d and 0.7 for a metal's p."}, "notes": ["Our DFT code projects the states on free atoms' orbitals, made orthogonal by Löwdin's method, and our own script averages over energy, so counts and shares are approximate.", "A shell's centre is the mean energy of the middle 80% of its filled states, over all its element's atoms, and its marks are the means around their 10% and 90% points. Its count includes its share of the bonds, so a formally empty shell has one too.", "What a shell has below the lowest energy that is counted, as in the 2s bands of N, O and F, is left out, so its count can be short.", "Energies are from the valence-band top, and states are counted down to −12 eV, or −17 for Sn 5s. A shell may have gaps between its marks, so its centre is a mean and needn't be a level. Weight in a distant band can pull a mark far out, and the centre too.", "The shares of the highest filled and the lowest empty state are means over any states that are degenerate with them. Those within 0.3 eV can differ, since a flatter band nearby can outweigh that state.", "The rest of the states lies in shells that aren't named, such as most elements' outer s, or in no orbital, as between the atoms. Most metals' empty p shells aren't projected on, so their neighbours' counts and shares take in part of that weight.", "These states are calculated without spin–orbit coupling, which would split Sn 5p.", "The remaining notes are on the crystal's structure and ground state.", "r²SCAN can choose the wrong magnetic order, or give one to a crystal that really has none."], "caution": "The crystal's structure or ground state is in some doubt; see the notes after the results.", "structure": {"cell": {"a": 8.227, "b": 5.318, "c": 7.511, "beta": 92.32}, "sites": [["Sn", "2a", 0, 0, 0], ["Nb", "2c", 0, 0, 0.5], ["P", "4i", 0.3596, 0, 0.7271], ["O", "4i", 0.2317, 0, 0.5692], ["O", "4i", 0.2869, 0, 0.9075], ["O", "8j", 0.0358, 0.2601, 0.2956]], "relaxed_in": "r²SCAN", "starting_structure": "a calculated one from the Alexandria database"}, "values": {"filled_shells": {"Sn 5s": {"electrons_per_atom": 1.9, "centre_eV": -5.42, "lower_mark_eV": -9.0, "upper_mark_eV": -2.4}, "Sn 5p": {"electrons_per_atom": 0.8, "centre_eV": -6.2, "lower_mark_eV": -8.9, "upper_mark_eV": -3.7}, "Nb 4d": {"electrons_per_atom": 2.8, "centre_eV": -5.14, "lower_mark_eV": -10.1, "upper_mark_eV": 0.0}, "P 3p": {"electrons_per_atom": 1.0, "centre_eV": -7.94, "lower_mark_eV": -9.4, "upper_mark_eV": -5.1}, "O 2p": {"electrons_per_atom": 5.0, "centre_eV": -5.77, "lower_mark_eV": -9.2, "upper_mark_eV": -3.4}}, "shares_within_0.3_eV_of_the_valence_band_top_percent": {"Nb 4d": 75, "O 2p": 16, "Sn 5p": 3, "P 3p": 1, "Sn 5s": 1, "the rest": 4}, "shares_within_0.3_eV_of_the_conduction_band_bottom_percent": {"Nb 4d": 74, "O 2p": 17, "P 3p": 3, "Sn 5p": 1, "the rest": 5}, "shares_of_the_highest_filled_state_percent": {"Nb 4d": 74, "O 2p": 18, "Sn 5p": 3, "P 3p": 1, "Sn 5s": 1, "the rest": 3}, "shares_of_the_lowest_empty_state_percent": {"Nb 4d": 73, "O 2p": 13, "P 3p": 4, "Sn 5p": 2, "the rest": 8}}, "ground_state": {"method": "r²SCAN", "program": "our DFT code", "energy_above_hull_meV_per_atom": 83, "magnetic_order": "antiferromagnetic"}, "notes_on_the_results": {"notes": ["The remaining notes are on the crystal's structure and ground state.", "Without a U, the gap in r²SCAN of a compound with moments on an open d shell can be several times too narrow."]}, "run_times": {"this_property": ["Our DFT code, r²SCAN single point with density of states (24 atoms, 96 k-points, 672-point k-mesh for the density of states, spin-polarised): 3.3 min on 16 vCPUs (AMD EPYC)."]}}